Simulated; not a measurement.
{"formula": "V3CrIr6", "space_group": "P2_1/m", "property": "Mössbauer parameters", "of": {"nucleus": "193Ir"}, "method": {"name": "r²SCAN", "program": "dft", "known_error": "These runs use the DFT code's usual PAW data, as the ground state did."}, "notes": ["The hyperfine field rests on the calculated magnetic order, leaves out its orbital and dipolar parts, which can be as large, and isn't given as a value. It has hardly been tested at this nucleus, and may be several times off.", "Spin–orbit coupling is left out, which can move the gradients at and beside Ir. In our tests it moved some heavy elements' by next to nothing, and Bi's in Bi₂Se₃ by over half.", "The gradients are those of the magnetic state, whose order, uneven filling of the orbitals or slight distortion can give a site a gradient or an asymmetry that the structure's symmetry forbids.", "Where the asymmetry is near 1, the signs and Vzz's axis say little.", "The remaining notes are on the crystal's structure and ground state.", "r²SCAN puts the magnetic metals Cr, Fe and Co too low in energy beside many of their compounds, so one that has been made can seem unstable, most of all where that element is among its competing phases.", "A non-collinear magnetic order, of which none was calculated, may be lower.", "r²SCAN can give a metal moments that are too large, or that the real one lacks, and can choose the wrong order."], "caution": "Some of these results are doubtful; see the notes after them.", "values": {"sites": {"Ir1": {"isomer_shift_mm_per_s": 1.07, "quadrupole_splitting_mm_per_s": 0.73, "Vzz_1e21_V_per_m2": 4.64, "asymmetry": 0.31, "Vzz_axis": "at 88° to its shortest bond (to V)", "contact_hyperfine_field_T": null}, "Ir2": {"isomer_shift_mm_per_s": 1.06, "quadrupole_splitting_mm_per_s": 0.7, "Vzz_1e21_V_per_m2": 4.19, "asymmetry": 0.73, "Vzz_axis": "towards a neighbouring V", "contact_hyperfine_field_T": null}, "Ir3": {"isomer_shift_mm_per_s": 1.01, "quadrupole_splitting_mm_per_s": -0.95, "Vzz_1e21_V_per_m2": -5.38, "asymmetry": 0.95, "Vzz_axis": "along b", "contact_hyperfine_field_T": null}, "Ir4": {"isomer_shift_mm_per_s": 0.84, "quadrupole_splitting_mm_per_s": -1.63, "Vzz_1e21_V_per_m2": -10.4, "asymmetry": 0.28, "Vzz_axis": "along b", "contact_hyperfine_field_T": null}, "Ir5": {"isomer_shift_mm_per_s": 0.88, "quadrupole_splitting_mm_per_s": 1.29, "Vzz_1e21_V_per_m2": 7.83, "asymmetry": 0.64, "Vzz_axis": "at 80° to its shortest bond (to V)", "contact_hyperfine_field_T": null}, "Ir6": {"isomer_shift_mm_per_s": 1.11, "quadrupole_splitting_mm_per_s": -1.43, "Vzz_1e21_V_per_m2": -8.8, "asymmetry": 0.56, "Vzz_axis": "along b", "contact_hyperfine_field_T": null}}, "mean_isomer_shift_mm_per_s": 1.0}, "structure": {"cell": {"a": 7.186, "b": 4.315, "c": 9.404, "beta": 109.88}, "sites": [["V", "2e", 0.0943, 0.25, 0.2288], ["V", "2e", 0.2998, 0.25, 0.0317], ["V", "2e", 0.6907, 0.25, 0.6346], ["Cr", "2e", 0.9013, 0.25, 0.4322], ["Ir", "2e", 0.0893, 0.25, 0.7266], ["Ir", "2e", 0.2898, 0.25, 0.5266], ["Ir", "2e", 0.4982, 0.25, 0.331], ["Ir", "2e", 0.4967, 0.25, 0.831], ["Ir", "2e", 0.6997, 0.25, 0.1319], ["Ir", "2e", 0.8905, 0.25, 0.9292]], "relaxed_in": "r²SCAN", "starting_structure": "a calculated one from the Alexandria database"}, "ground_state": {"method": "r²SCAN", "program": "dft", "energy_above_hull_meV_per_atom": 36, "magnetic_order": "antiferromagnetic"}, "notes_on_the_results": {"notes": ["The parameters are for atoms at rest. Velocities are for the γ ray of 73 keV. The splitting has the sign of eQVzz, for the ground level's tabulated quadrupole moment Q of +751 mb (Stone, IAEA, INDC(NDS)-0833, 2021). A site's number counts its element's sites in the structure's order.", "At Ir1, a coarser mesh of k-points changes the quadrupole splitting by 0.06 mm/s.", "At Ir1 the calculation gives a contact hyperfine field of size 12.8 T.", "At Ir2, a coarser mesh of k-points changes the quadrupole splitting by 0.05 mm/s.", "At Ir2 the calculation gives a contact hyperfine field of size 7.4 T.", "At Ir3, a coarser mesh of k-points changes the quadrupole splitting by 0.05 mm/s.", "At Ir3 the calculation gives a contact hyperfine field of size 10.7 T.", "At Ir4 the calculation gives a contact hyperfine field of size 1.4 T.", "At Ir5 the calculation gives a contact hyperfine field of size 5.5 T.", "At Ir6 the calculation gives a contact hyperfine field of size 0.8 T.", "By Löwdin's projections in the DFT code, Ir4's d orbitals hold 7.87 electrons, and dxy + dx²−y² − (dxz + dyz)/2 − dz² is 0.00, with z along the axis of Vzz; Ir5's d orbitals hold 7.91 electrons, and dxy + dx²−y² − (dxz + dyz)/2 − dz² is −0.01, with z along the axis of Vzz; Ir6's d orbitals hold 7.92 electrons, and dxy + dx²−y² − (dxz + dyz)/2 − dz² is −0.06, with z along the axis of Vzz. These counts move charge from anions to cations, so they compare only between sites with like neighbours, and to about 0.03 electron. A positive imbalance makes Vzz more positive, but uneven p orbitals, which aren't counted, often outweigh it.", "The isomer shift is against Ir metal, from the density at the nucleus by a straight line that is fitted to the measured shifts of 7 sites. So few sites make the known error itself unsure, and five of them are complex ions, which we calculated in salts of our own choice.", "The remaining notes are on the crystal's structure and ground state.", "In its magnetic order, a distortion shifts atoms by up to 0.02 Å, which is averaged out in the structure that is given."]}, "run_times": {"this_property": ["r²SCAN single point with electric field gradients (40 atoms, 180 k-points, spin-polarised): 5.9 min on 60 vCPUs (Intel Xeon).", "r²SCAN single point with electric field gradients on a coarser k-mesh as a check (40 atoms, 100 k-points, spin-polarised): 7.9 min on 16 vCPUs (Intel Xeon).", "r²SCAN single point (40 atoms, 192 k-points, spin-polarised): 24 min on 16 vCPUs (Intel Xeon).", "Together these used 14 vCPU-hours."]}}